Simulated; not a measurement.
{"formula": "Sr2InSbS5", "space_group": "Cmc2_1", "property": "spin–orbit splittings at the band edges", "method": {"name": "r²SCAN with spin–orbit coupling", "program": "dft", "known_error": "In our tests on 11 semiconductors with no atom heavier than tellurium, r²SCAN's split-off energies were typically 5% under the measured ones (in Carrier and Wei, arXiv:cond-mat/0403409), while its gaps are usually too narrow, and its spin splittings have had only one test against measurement (Sakano et al., arXiv:1205.3005)."}, "notes": ["The bands, and so the gap, were made self-consistent with spin–orbit coupling, with no atom moved.", "Coordinates of k are in the reciprocal axes of the conventional cell.", "The remaining notes are on the crystal's structure and ground state.", "The gap in r²SCAN+rVV10 is typically 20 to 30% too narrow, by our tests."], "structure": {"cell": {"a": 4.04, "b": 17.689, "c": 12.366}, "sites": [["Sr", "4a", 0, 0.1104, 0], ["Sr", "4a", 0, 0.1297, 0.377], ["In", "4a", 0, 0.4433, 0.2373], ["Sb", "4a", 0, 0.2195, 0.6628], ["S", "4a", 0, 0.0429, 0.624], ["S", "4a", 0, 0.2806, 0.0179], ["S", "4a", 0, 0.3125, 0.323], ["S", "4a", 0, 0.3585, 0.6849], ["S", "4a", 0, 0.4942, 0.9111]], "relaxed_in": "r²SCAN+rVV10", "starting_structure": "a calculated one from the Alexandria database"}, "values": {"r²SCAN_gap_without_the_coupling_eV": 1.54, "r²SCAN_gap_with_the_coupling_eV": 1.51, "valence_top_at": "near k = (0.25, 1, 0)", "conduction_bottom_at": "near k = (0, 0.92, 0.29)", "valence_spin_splitting_meV": 2, "conduction_spin_splitting_meV": 6}, "ground_state": {"method": "r²SCAN+rVV10", "program": "dft", "energy_above_hull_meV_per_atom": 14, "magnetic_order": "none"}, "notes_on_the_results": {"notes": ["Without the coupling, neither edge is a threefold level that lies clear of the other bands, so no split-off energy is given.", "Spins at the valence edge: the band's two branches lie 2.0 meV apart. The edge is a valley away from the k-points at which time reversal makes them meet, so it has no linear coefficient.", "Spins at the conduction edge: the band's two branches lie 6.3 meV apart. The edge lies 0.110 Å⁻¹ from the zone-boundary point k = (0, 1, 0.5), where time reversal makes them meet, and 39 meV lower than the band there. That is more than the splitting, so the edge has been moved by something else, and no linear coefficient describes it."]}, "run_times": {"this_property": ["r²SCAN single point (18 atoms, 24 k-points): 18 s on 4 vCPUs (AMD EPYC).", "r²SCAN single point (18 atoms, 120 k-points): 17 s on 16 vCPUs (AMD EPYC).", "r²SCAN single point with band energies, 2 runs (18 atoms, 24 k-points): 17 s (bands at 27 k-points) and 21 s (bands at 48 k-points) on 16 vCPUs (AMD EPYC).", "r²SCAN single point with band energies (18 atoms, 24 k-points, bands at 10 k-points): 38 s on 4 vCPUs (AMD EPYC).", "r²SCAN+SOC single point with band energies (18 atoms, 24 k-points, with a search for the band edges over many further k-points): 2.2 min on 16 vCPUs (AMD EPYC).", "Together these used 54 vCPU-minutes."]}}